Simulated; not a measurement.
{"material": "amorphous LaAlO₃", "defect": "Nb in place of Al", "method": "These results are calculated by density functional theory, in the hybrid HSE06 unless a key names another functional. The film is modelled by 6 periodic cells, with no surface, which were chosen from 8 for a low energy and a wide gap. First the learned potential PET-MAD-S 1.6 quenched them from the melt at about 60 K/ps, with springs to keep hot anions from pairing. r²SCAN then aged each by keeping whichever of over 100 local disturbances lowered it, and r²SCAN+rVV10 relaxed it to zero stress. Plain r²SCAN then relaxed its atoms once more. Each site is a random Al atom of a cell. The film only relaxes about the defect, and isn't melted or annealed with it, so an impurity that was there during growth may be bonded otherwise. Our plane-wave PAW DFT code relaxed each charge at fixed volume and spin, first in r²SCAN (500 eV) from distorted starts and from the neighbouring charges' structures, and then in HSE06 (450 eV) from the best of those, at the k-point (¼, ¼, ¼), with Γ too for the band edges. Spin–orbit coupling and zero-point motion are left out. Charged cells have Kumagai and Oba's correction, and vertical levels that of Gake et al., both in our own code, with the film's dielectric constants from perturbation theory in r²SCAN, at Γ in one to three of its cells.", "known_error": "In our tests, mostly on vacancies, H and main-group guests in oxides and nitrides, a site's thermodynamic level in HSE06 moved by 0.05 eV in VASP at the same structures (root mean square), by 0.2 in a cell four times as large, and by 0.2 with 60% more starts, which moved a mean of six sites by 0.1. Most hardly moved, and a few by 1 eV or more. Those starts moved HSE06's vertical levels by 0.4 eV, and formation energies in both HSE06 and r²SCAN by 0.2, apart from two sites in Si₃N₄. Where we compared them, HSE06's gaps of such cells lay from about 1.5 eV under measured ones (SiO₂ and AlN) to about 1 over (Nb₂O₅), so whether a level near an edge is in a real film's gap isn't settled.", "check_against_measurements": "In HSE06, eleven vertical levels in amorphous oxides were 0.9 eV from measured absorption, photoemission and detrapping energies (root mean square), which misses our bar of 0.6, though an absorption also has the attraction that these leave out. The error in a change was 1.2 eV, against 2.1 for predicting none. HSE06's thermodynamic levels in two silicate glasses failed against redox potentials in melts: under 80% of pairs were in order, and changes were worse than predicting none. A melt compensates each charge and these cells don't, and the errors follow the defect's charge, by about 1 eV for each unit.", "definitions": "A level is the Fermi level at which two relaxed charges are equal in energy, whatever barrier lies between them. A vertical level keeps the atoms of its first charge, and has no attraction between electron and hole. Each method's edges are its own highest filled and lowest empty levels of the same cell with nothing added. They can be tail states, and they and the film's own traps can lie on the miscoordinated atoms that a fast quench leaves. U is the level at which a charge gains an electron less that at which it loses one. It is given only at sites where every carrier is on or beside the defect, and the spin on the Nb changes in both steps with no bond between anions made or broken, so its mean needn't be the difference of the mean levels. A carrier counts as spread if under about half of it lies in a sphere of 15 atoms' volume. So small a cell can't hold a shallow, hydrogen-like state. A state with no unpaired electron is spin-restricted. Each method has its own state of each charge, which is the lowest that it found, except that one with a spread carrier has to be 0.7 eV lower to count, and one with a carrier trapped elsewhere 0.5 eV. Charges that weren't tried can be lower, as the film itself can trap further carriers. A bond is any contact within 0.45 Å of the covalent radii's sum that no third atom bridges at over 80°. Formation energies have the Fermi level at the method's own valence edge, and exchange atoms with bcc Nb and fcc Al. They leave out what the glass itself gained, where undoing the defect shows a gain. If the Nb held all the change, its formal valence would be the charge plus 3. An atom's spin or share is that in its Voronoi cell.", "charges_tried": ["+2", "+1", "0", "−1"], "site": "2 of 6", "place_angstrom": [5.98, 10.92, 4.45], "bonds_of_the_Al_that_was_there_in_r2scan": "O at 1.75, O at 1.75, O at 1.76, O at 1.79 Å", "the_host_cells_atoms_by_number_of_bonds_in_r2scan": {"Al": {"4": 21}, "La": {"6": 4, "7": 9, "8": 5, "9": 3}, "O": {"3": 17, "4": 43, "5": 3}}, "structure_before_relaxing_made_from_the_r2scan_host": {"lattice_angstrom": [[11.411, -0.065, 0.473], [-0.072, 11.292, -0.058], [0.481, -0.054, 11.593]], "positions_angstrom": {"Al1": [11.92, 5.52, 1.99], "Al2": [7.65, 8.76, 8.84], "Al3": [3.62, 9.73, 10.02], "Al4": [2.26, 4.85, 5.57], "Al5": [9.8, 1.09, 1.59], "Al6": [4.79, 3.87, 7.69], "Al7": [2.15, 7.43, 3.64], "Al8": [1.24, 0.4, 2.74], "Al9": [10.94, 6.61, 10.83], "Al10": [7.54, 11.59, 9.66], "Al11": [1.24, 2.41, 1.08], "Al12": [5.51, 10.56, 7.52], "Al13": [8.91, 5.59, 6.35], "Al14": [5.72, 2.47, 2.83], "Al15": [5.04, 7.95, 3.65], "Al16": [11.21, 4.38, 7.81], "Al17": [11.03, 9.11, 3.89], "Al18": [9.51, 6.64, 3.52], "Al19": [9.07, 0.08, 4.43], "Al20": [2.03, 7.95, 8.75], "La21": [8.03, 2.12, 7.08], "La22": [11.22, 7.58, 7.05], "La23": [10.89, 3.4, 4.6], "La24": [10.33, 2.48, 10.2], "La25": [11.61, 0.79, 6.89], "La26": [2.59, 9.81, 5.88], "La27": [4.68, 11.22, 0.88], "La28": [6.4, 4.93, 4.74], "La29": [2.49, 4.85, 9.91], "La30": [4.94, 7.1, 7.62], "La31": [2.52, 1.21, 9.29], "La32": [8.25, 9.52, 1.08], "La33": [7.91, 5.55, 9.33], "La34": [8.18, 4.66, 1.39], "La35": [7.71, 8.44, 5.52], "La36": [4.89, 7.22, 0.02], "La37": [5.85, 3.12, 10.69], "La38": [0.9, 8.65, 0.45], "La39": [3.65, 1.87, 5.25], "La40": [10.57, 10.08, 9.61], "La41": [3.56, 4.71, 2.23], "O42": [9.11, 0.75, 8.87], "O43": [8.82, 0.12, 2.7], "O44": [9.65, 6.81, 5.29], "O45": [10.56, 2.89, 7.22], "O46": [4.68, 3.48, 3.88], "O47": [9.83, 9.89, 4.88], "O48": [9.22, 5.48, -0.69], "O49": [0.68, 5.33, 6.11], "O50": [7.92, 3.22, 9.22], "O51": [4.08, 0.08, 10.56], "O52": [10.43, 5.29, 2.9], "O53": [11.34, 1.49, 2.53], "O54": [7.36, 6.26, 6.75], "O55": [5.52, 7.23, 5.2], "O56": [8.68, 4.12, 5.49], "O57": [3.75, 9.01, 11.64], "O58": [9.81, 11.26, 0.18], "O59": [1.78, 3.25, 4.93], "O60": [10.53, 8.25, 11.41], "O61": [6.6, 7.56, 9.55], "O62": [9.93, 1.41, 5.13], "O63": [9.84, 5.5, 7.81], "O64": [6.07, 9.25, 0.84], "O65": [1.69, 0.32, 4.42], "O66": [11.75, 6.11, 0.35], "O67": [5.41, 0.83, 3.42], "O68": [0.8, 8.3, 4.4], "O69": [10.1, 8.11, 2.78], "O70": [1.58, 6.9, 2.04], "O71": [3.97, 3.02, 9.0], "O72": [4.21, 9.69, 8.34], "O73": [3.37, 7.13, 9.54], "O74": [4.88, 10.88, 5.86], "O75": [2.4, 1.2, 1.7], "O76": [0.5, 7.11, 8.93], "O77": [2.4, 7.83, 7.04], "O78": [4.92, 2.62, 1.3], "O79": [9.18, 8.35, 8.1], "O80": [8.06, 9.93, 10.06], "O81": [2.54, 0.83, 6.97], "O82": [7.84, 6.34, 3.25], "O83": [6.92, 0.94, 11.19], "O84": [3.41, 8.65, 3.8], "O85": [6.45, 0.52, 8.38], "O86": [5.79, 3.03, 6.52], "O87": [11.96, 4.01, 9.31], "O88": [1.6, 2.62, 10.98], "O89": [6.64, 9.19, 7.42], "O90": [9.86, 2.6, 12.53], "O91": [7.56, -0.02, 5.32], "O92": [5.54, 5.1, 8.67], "O93": [6.94, 5.09, 11.51], "O94": [2.67, 5.9, 4.26], "O95": [6.22, 9.33, 3.75], "O96": [4.9, 6.7, 2.41], "O97": [0.39, 9.89, 7.0], "O98": [1.85, 9.47, 9.71], "O99": [3.58, 5.05, -0.03], "O100": [11.72, 0.84, 9.28], "O101": [1.25, 4.02, 1.84], "O102": [11.96, 10.05, 2.72], "O103": [3.56, 4.73, 6.75], "O104": [7.18, 3.36, 3.02], "Nb105": [5.98, 10.92, 4.45]}}, "gap_in_hse06_ev": 5.29, "gap_in_r2scan_ev": 4.23, "levels": [{"charges": "+2/+1", "above_valence_edge_in_hse06_ev": 2.82, "below_conduction_edge_in_hse06_ev": 2.47, "above_valence_edge_in_r2scan_ev": 2.07}, {"charges": "+1/0", "above_valence_edge_in_hse06_ev": 3.66, "below_conduction_edge_in_hse06_ev": 1.63, "above_valence_edge_in_r2scan_ev": 2.97}, {"charges": "0/−1", "above_valence_edge_in_hse06_ev": 4.27, "below_conduction_edge_in_hse06_ev": 1.02, "above_valence_edge_in_r2scan_ev": 3.46}], "vertical_levels": [{"from_charge": "+2", "to_charge": "+1", "above_valence_edge_in_hse06_ev": 4.34, "below_conduction_edge_in_hse06_ev": 0.96}, {"from_charge": "+1", "to_charge": "+2", "above_valence_edge_in_hse06_ev": 1.39, "below_conduction_edge_in_hse06_ev": 3.91}, {"from_charge": "+1", "to_charge": "0", "above_valence_edge_in_hse06_ev": 5.03, "below_conduction_edge_in_hse06_ev": 0.27}, {"from_charge": "0", "to_charge": "+1", "above_valence_edge_in_hse06_ev": 2.3, "below_conduction_edge_in_hse06_ev": 2.99}, {"from_charge": "0", "to_charge": "−1", "above_valence_edge_in_hse06_ev": 5.48, "below_conduction_edge_in_hse06_ev": -0.19, "notes_on_hse06": ["Here it lies within the conduction band."]}, {"from_charge": "−1", "to_charge": "0", "above_valence_edge_in_hse06_ev": 2.96, "below_conduction_edge_in_hse06_ev": 2.33}], "u_by_charge_in_hse06_ev": {"+1": 0.84, "0": 0.61}, "states_in_hse06": [{"charge": "+2", "unpaired_electrons": 0, "lowest_of_the_charges_tried_at_fermi_levels": "below 2.82 eV", "formation_energy_in_r2scan_ev": -0.65, "correction_included_in_hse06_ev": 0.81, "bonds_of_the_added_Nb": "O at 1.81, O at 1.82, O at 1.85, O at 1.85 Å", "unpaired_electrons_tried_in_either_method": [0], "starts": {"HSE06": 1, "r²SCAN": 8}, "largest_force_ev_per_angstrom": 0.013, "relaxed_positions_of_atoms_that_moved_over_0.15_angstrom": {"Al13": [8.98, 5.46, 6.34], "Al14": [5.67, 2.56, 2.71], "Al15": [4.98, 7.8, 3.71], "La27": [4.63, 11.25, 0.71], "La35": [7.79, 8.2, 5.61], "La39": [3.51, 1.98, 5.26], "O47": [9.74, 9.76, 4.83]}}, {"charge": "+1", "unpaired_electrons": 1, "carriers": "on or beside the defect", "lowest_of_the_charges_tried_at_fermi_levels": "above 2.82 eV and below 3.66 eV", "formation_energy_in_r2scan_ev": 1.41, "correction_included_in_hse06_ev": 0.28, "bonds_of_the_added_Nb": "O at 1.89, O at 1.90, O at 1.90, O at 1.95 Å", "atoms_with_most_spin": [{"atom": "Nb105", "spin": 0.74}], "other_minima": [{"uncorrected_energy_over_this_in_hse06_ev": 0.12, "unpaired_electrons": 1}], "unpaired_electrons_tried_in_either_method": [1], "starts": {"HSE06": 2, "r²SCAN": 12}, "largest_force_ev_per_angstrom": 0.019, "relaxed_positions_of_atoms_that_moved_over_0.15_angstrom": {"La27": [4.61, 11.26, 0.72], "La35": [7.79, 8.32, 5.62], "La39": [3.52, 1.95, 5.23], "O67": [5.24, 0.86, 3.24], "O78": [4.83, 2.72, 1.23], "O91": [7.63, -0.26, 5.42], "O95": [6.4, 9.15, 3.61]}}, {"charge": "0", "unpaired_electrons": 0, "carriers": "on or beside the defect", "lowest_of_the_charges_tried_at_fermi_levels": "above 3.66 eV and below 4.27 eV", "formation_energy_in_r2scan_ev": 4.38, "bonds_of_the_added_Nb": "O at 1.92, O at 1.92, O at 1.93, O at 1.96 Å", "other_minima": [{"uncorrected_energy_over_this_in_hse06_ev": 0.13, "unpaired_electrons": 2}, {"uncorrected_energy_over_this_in_hse06_ev": 0.15, "unpaired_electrons": 0}], "unpaired_electrons_tried_in_either_method": [0, 2], "starts": {"HSE06": 5, "r²SCAN": 19}, "largest_force_ev_per_angstrom": 0.01, "relaxed_positions_of_atoms_that_moved_over_0.15_angstrom": {"Al7": [1.96, 7.38, 3.69], "Al12": [5.62, 10.46, 7.57], "Al14": [5.76, 2.47, 2.62], "Al15": [4.81, 7.82, 3.66], "Al17": [10.87, 9.15, 3.93], "La27": [4.75, 11.16, 0.73], "La35": [7.56, 8.26, 5.27], "O46": [4.69, 3.27, 3.81], "O47": [9.62, 9.89, 4.91], "O48": [9.16, 5.73, -0.62], "O55": [5.42, 7.11, 5.15], "O58": [9.75, 11.41, 0.13], "O60": [10.68, 8.39, 11.46], "O62": [10.13, 1.36, 5.07], "O67": [6.02, 0.73, 2.74], "O68": [0.64, 8.3, 4.42], "O69": [9.95, 8.14, 2.81], "O72": [4.37, 9.51, 8.37], "O74": [4.94, 10.77, 5.96], "O78": [4.83, 2.72, 1.19], "O79": [9.29, 8.19, 8.4], "O84": [3.23, 8.56, 3.86], "O89": [6.83, 9.18, 7.34], "O91": [7.53, 0.66, 5.26], "O95": [5.91, 9.23, 3.65], "O104": [7.11, 3.5, 2.89], "Nb105": [6.02, 11.03, 4.34]}}, {"charge": "−1", "unpaired_electrons": 3, "carriers": "on or beside the defect", "lowest_of_the_charges_tried_at_fermi_levels": "above 4.27 eV", "formation_energy_in_r2scan_ev": 7.85, "correction_included_in_hse06_ev": -0.05, "bonds_of_the_added_Nb": "O at 2.06, O at 2.12, O at 2.16, O at 2.27, O at 2.44 Å", "atoms_with_most_spin": [{"atom": "Nb105", "spin": 2.08}, {"atom": "La35", "spin": 0.17, "from_the_added_atom_angstrom": 3.2, "bonds": "O at 2.35, O at 2.36, O at 2.45, O at 2.58, O at 2.58, O at 2.62, O at 2.84 Å"}, {"atom": "O67", "spin": 0.13, "from_the_added_atom_angstrom": 2.1, "bonds": "Al at 1.76, Nb at 2.12, La at 2.48, La at 2.72 Å"}, {"atom": "O95", "spin": 0.13, "from_the_added_atom_angstrom": 2.2, "bonds": "Al at 1.79, Nb at 2.16, La at 2.35 Å"}], "other_minima": [{"uncorrected_energy_over_this_in_hse06_ev": 0.3, "unpaired_electrons": 1}], "unpaired_electrons_tried_in_either_method": [1, 3], "starts": {"HSE06": 2, "r²SCAN": 18}, "largest_force_ev_per_angstrom": 0.038, "relaxed_positions_of_atoms_that_moved_over_0.15_angstrom": {"Al5": [9.32, 1.31, 1.53], "Al8": [1.14, 0.38, 3.14], "Al11": [0.84, 2.55, 1.12], "Al14": [5.6, 2.53, 2.69], "Al16": [11.2, 4.24, 7.63], "Al19": [9.53, 0.09, 4.38], "La21": [7.97, 2.22, 7.22], "La25": [11.93, 0.83, 6.93], "La26": [2.81, 9.75, 5.93], "La31": [2.5, 1.32, 9.41], "La35": [7.61, 8.36, 5.34], "La39": [3.88, 1.73, 5.26], "O42": [9.1, 0.83, 9.0], "O43": [8.62, 0.23, 2.84], "O45": [10.53, 2.76, 6.93], "O47": [9.78, 9.74, 4.84], "O48": [9.23, 5.64, -0.64], "O53": [10.64, 2.2, 2.28], "O58": [9.55, 11.34, 0.27], "O59": [1.84, 3.09, 5.05], "O60": [10.62, 8.39, 11.43], "O62": [11.08, 0.93, 4.53], "O63": [9.83, 5.34, 7.73], "O65": [2.15, 0.13, 4.53], "O67": [5.31, 0.85, 3.12], "O74": [5.05, 10.88, 5.86], "O75": [1.83, 1.35, 1.9], "O78": [4.75, 2.78, 1.22], "O79": [9.28, 8.18, 8.36], "O81": [2.72, 0.83, 7.12], "O87": [11.99, 3.85, 9.1], "O88": [1.4, 2.76, 11.0], "O89": [6.78, 9.19, 7.38], "O90": [9.13, 2.59, 12.2], "O91": [8.31, 0.72, 5.45], "O95": [6.28, 9.21, 3.6], "O102": [11.93, 10.07, 2.87], "O104": [7.06, 3.41, 2.93], "Nb105": [6.68, 11.21, 4.31]}}]}